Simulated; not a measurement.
{"formula": "Rb2Ag2SrI6", "space_group": "C2/m", "property": "electric field gradients and quadrupole couplings", "method": {"name": "r²SCAN+rVV10", "program": "dft", "known_error": "In our tests on 74 crystals, 83 quadrupole couplings of various elements lay typically 10% from the measured ones, and within 25% four times in five, though small ones can be far off."}, "notes": ["The gradients are for atoms at rest. Vzz is the tensor's principal value of largest size. A coupling is the size of eQVzz/h, for the isotope's tabulated quadrupole moment Q (Stone, IAEA, INDC(NDS)-0833, 2021). A site's number counts its element's sites in the structure's order.", "Spin–orbit coupling is left out, which can move the gradients at and beside I. In our tests it moved some heavy elements' by next to nothing, and Bi's in Bi₂Se₃ by over half.", "The remaining notes are on the crystal's structure and ground state.", "r²SCAN+rVV10 puts Cu's and Ag's filled d levels too high, so such a compound's gap is typically 1 to 2 eV too narrow, and can close."], "caution": "Some of these results are doubtful; see the notes after them.", "values": {"sites": {"Rb": {"Vzz_1e21_V_per_m2": -0.99, "asymmetry": 0.1, "isotope": "87Rb", "quadrupole_coupling_size_MHz": 3.18, "highest_NQR_line_MHz": 1.59}, "Ag": {"Vzz_1e21_V_per_m2": 12.7, "asymmetry": 0.32}, "Sr": {"Vzz_1e21_V_per_m2": 2.09, "asymmetry": 0.92, "isotope": "87Sr", "quadrupole_coupling_size_MHz": 15.4, "highest_NQR_line_MHz": 2.39}, "I1": {"Vzz_1e21_V_per_m2": 28.7, "asymmetry": 0.1, "Vzz_axis": "towards a neighbouring Ag", "isotope": "127I", "quadrupole_coupling_size_MHz": 477, "highest_NQR_line_MHz": 143}, "I2": {"Vzz_1e21_V_per_m2": 21.4, "asymmetry": 0.49, "Vzz_axis": "towards a neighbouring Ag", "isotope": "127I", "quadrupole_coupling_size_MHz": 356, "highest_NQR_line_MHz": 102}}}, "structure": {"cell": {"a": 15.396, "b": 8.576, "c": 8.426, "beta": 120.55}, "sites": [["Rb", "4i", 0.2461, 0, 0.7037], ["Ag", "4i", 0.4417, 0, 0.3029], ["Sr", "2a", 0, 0, 0], ["I", "4i", 0.2365, 0, 0.122], ["I", "8j", 0.0658, 0.2526, 0.3286]], "relaxed_in": "r²SCAN+rVV10", "starting_structure": "a calculated one from the Alexandria database"}, "ground_state": {"method": "r²SCAN+rVV10", "program": "dft", "energy_above_hull_meV_per_atom": 77, "magnetic_order": "none"}, "notes_on_the_results": {"notes": ["By Löwdin's projections, I1's p orbital along the axis of Vzz holds 1.73 electrons, and the two across it 1.91 each on average; I2's p orbital along the axis of Vzz holds 1.76 electrons, and the two across it 1.89 each on average. These counts move charge from anions to cations, so they compare only between sites with like neighbours, and to about 0.03 electron. In our tests an imbalance of under 0.2 electron followed the gradient poorly.", "Where the asymmetry is near 1, Vzz's sign and axis say little."]}, "run_times": {"this_property": ["r²SCAN+rVV10 single point with electric field gradients (11 atoms, 96 k-points): 23 s on 16 vCPUs (Intel Xeon).", "r²SCAN+rVV10 single point (11 atoms, 96 k-points): 10 s on 16 vCPUs (AMD EPYC).", "Together these used 8.8 vCPU-minutes."]}}